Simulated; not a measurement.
{"formula": "YMgNpO6", "space_group": "P-31c", "property": "spin–orbit splittings at the band edges", "method": {"name": "r²SCAN with spin–orbit coupling", "program": "dft", "known_error": "In our tests on 11 semiconductors with no atom heavier than tellurium, r²SCAN's split-off energies were typically 5% under the measured ones (in Carrier and Wei, arXiv:cond-mat/0403409), while its gaps are usually too narrow, and its spin splittings have had only one test against measurement (Sakano et al., arXiv:1205.3005)."}, "notes": ["The bands, and so the gap, were made self-consistent with spin–orbit coupling, with no atom moved.", "The crystal has an inversion, which with time reversal keeps every level twofold, so no band's spins are split.", "The remaining notes are on the crystal's structure and ground state.", "Where empty 5f levels set the gap, that in r²SCAN can be far narrower than a hybrid functional's, and we haven't tested it against measurement.", "With spin–orbit coupling a gap in r²SCAN is usually too narrow, so it needn't be nearer the real one than the gap without."], "structure": {"cell": {"a": 5.342, "c": 9.649}, "sites": [["Y", "2b", 0, 0, 0], ["Mg", "2c", "1/3", "2/3", 0.25], ["Np", "2d", "2/3", "1/3", 0.25], ["O", "12i", 0.0105, 0.3559, 0.6375]], "relaxed_in": "r²SCAN", "starting_structure": "a calculated one from the Alexandria database"}, "values": {"r²SCAN_gap_without_the_coupling_eV": 1.24, "r²SCAN_gap_with_the_coupling_eV": 0.99, "valence_top_at": "Γ", "conduction_bottom_at": "Γ", "valence_spin_splitting_meV": 0, "valence_spin_splitting_coefficient_α_eV_Å": 0, "conduction_spin_splitting_meV": 0, "conduction_spin_splitting_coefficient_α_eV_Å": 0}, "ground_state": {"method": "r²SCAN", "program": "dft", "energy_above_hull_meV_per_atom": 56, "magnetic_order": "none"}, "notes_on_the_results": {"notes": ["Without the coupling, neither edge is a threefold level that lies clear of the other bands, so no split-off energy is given."]}, "run_times": {"this_property": ["r²SCAN+SOC single point with band energies (18 atoms, 48 k-points, with a search for the band edges over many further k-points): 2.5 min on 16 vCPUs (Intel Xeon)."]}}